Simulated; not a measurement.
{"formula": "C5H9NO6P2S", "space_group": "P-1", "property": "relaxed structure and formation energy", "method": {"name": "r²SCAN+rVV10", "program": "dft", "known_error": "On molecular and organic crystals with hydrogen in our tests, none with a Hubbard U, it put 14 formation energies 0.1 eV per atom below their measured enthalpies, and made volumes 5% too small, on average. Its competing phases and elements may have used any of our builds. Put on one zero, their energies agreed within 0.13 meV per atom in nine of ten, but about one magnetic run in fifty ended in another state."}, "notes": ["The hull is built from a list of measured and predicted phases of these elements, in the same method. Most of those were relaxed by a learned potential and then loosely by DFT, which in a few left the potential's cell as it was.", "The formation energy leaves out zero-point energy, which matters with so much hydrogen, and in our tests those of compounds rich in N–H bonds lay 0.06 to 0.19 eV per atom below their measured enthalpies.", "The cohesive energy is relative to free atoms, and not to free molecules.", "An organic compound can lie far above the hull and still keep, since its bonds change only over high barriers.", "The groups are judged by their atoms' distances, and leave out bonds to metals.", "A label such as C1 counts that element's sites, in the structure's order.", "Our list of phases has no other structure of this formula, so none was compared.", "In a crystal of molecules, the gap in r²SCAN+rVV10 was typically 35 to 45% narrower than by G₀W₀ in our tests."], "values": {"formation_energy_eV_per_atom": -0.83, "energy_above_hull_meV_per_atom": 131, "cohesive_energy_eV_per_atom": 4.65, "band_gap_eV": 3.97, "gap_is_direct": false, "least_direct_gap_eV": 4.03, "density_g_per_cm3": 1.98, "volume_Å3_per_atom": 9.56, "magnetic_order": "none", "covalent_groups_of_non_metals_per_formula_unit": {"C5H9NO6P2S": 1}, "dimensions_of_bonding": 0, "is_polar": false, "nearest_neighbours_Å": {"H–O": 1.0, "H–N": 1.05, "C–H": 1.08, "C–N": 1.33, "P–O": 1.49, "C–S": 1.7}, "neighbours": {"C1": "2 H at 1.09 Å (107° apart) and 2 C at 1.48 and 1.54 Å (C–C–C 114°)", "C2": "1 N at 1.33 Å, 1 C at 1.48 Å (N–C–C 123°) and 1 S at 1.70 Å", "C3": "1 H at 1.10 Å, 1 C at 1.54 Å and 2 P at 1.82 Å", "C4": "1 H at 1.08 Å, 1 C at 1.35 Å and 1 N at 1.37 Å (C–C–N 112°)", "C5": "1 H at 1.08 Å, 1 C at 1.35 Å and 1 S at 1.71 Å (C–C–S 111°)", "H1, H2, H5, H6 and H9": "1 C at 1.08 to 1.10 Å", "H3": "1 N at 1.05 Å, facing 1 O at 1.60 Å (N–H···O 164°)", "H4 and H7": "1 O at 1.02 to 1.03 Å, facing 1 O at 1.48 Å (O–H···O 171 to 175°)", "H8": "1 O at 1.00 Å, facing 1 O at 1.61 Å (O–H···O 174°)", "P1 and P2": "3 O at 1.49 to 1.58 Å and 1 C at 1.82 Å", "O1": "1 P at 1.49 Å", "O2, O3 and O4": "1 H at 1.00 to 1.03 Å and 1 P at 1.56 to 1.58 Å", "O5 and O6": "1 H at 1.48 Å (bonded to another atom) and 1 P at 1.50 to 1.52 Å", "N": "1 H at 1.05 Å and 2 C at 1.33 and 1.37 Å (C–N–C 115°)", "S": "2 C at 1.70 and 1.71 Å (91° apart)"}, "lowest_mixture_of_other_formulas": [{"formula": "NH4(H3PO4)(H2PO4)", "space_group": "P2_1/c", "share_of_atoms": 0.417, "formation_energy_eV_per_atom": -1.438, "structure_is_from": "the Materials Project"}, {"formula": "CH5PO3", "space_group": "P2_1/c", "share_of_atoms": 0.208, "formation_energy_eV_per_atom": -1.091, "structure_is_from": "the Materials Project"}, {"formula": "C", "share_of_atoms": 0.188}, {"formula": "(NH4)2P2S6", "space_group": "I222", "share_of_atoms": 0.125, "formation_energy_eV_per_atom": -0.406, "structure_is_from": "our own calculations"}, {"formula": "(NH4)4P4O12", "space_group": "Cmce", "share_of_atoms": 0.062, "formation_energy_eV_per_atom": -1.334, "structure_is_from": "the Materials Project"}], "energy_above_that_mixture_meV_per_atom": 131}, "measured": ["Measured at 193 K: a = 7.208 Å, b = 8.465 Å, c = 8.911 Å, α = 109.70°, β = 106.73° and γ = 97.66° (Journal of the American Chemical Society, 2006; COD 4111049). The relaxed volume is 3.2% smaller. In the measured cell, the relaxed fractional coordinates put every atom but H within 0.09 Å of its measured place, and every H within 0.26 Å. A measured place of H is often rough, above all where it was found with X-rays, which hardly see H and put it too near the atom that it is bonded to.", "Measured: volume 9.87 Å³/atom (193 K, diffraction)."], "structure": {"cell": {"a": 7.158, "b": 8.345, "c": 8.826, "alpha": 109.44, "beta": 107.33, "gamma": 97.45}, "sites": [["C", "2i", 0.0805, 0.1894, 0.3929], ["C", "2i", 0.1749, 0.1522, 0.2607], ["C", "2i", 0.2267, 0.3179, 0.5741], ["C", "2i", 0.2666, 0.9829, 0.0478], ["C", "2i", 0.3321, 0.1428, 0.0483], ["H", "2i", 0.0151, 0.0644, 0.3942], ["H", "2i", 0.0442, 0.7526, 0.6476], ["H", "2i", 0.108, 0.8823, 0.1833], ["H", "2i", 0.2381, 0.6599, 0.4096], ["H", "2i", 0.2707, 0.8563, 0.9642], ["H", "2i", 0.2925, 0.4395, 0.566], ["H", "2i", 0.3106, 0.5877, 0.9723], ["H", "2i", 0.3854, 0.9503, 0.5695], ["H", "2i", 0.3968, 0.1753, 0.9632], ["P", "2i", 0.0896, 0.3853, 0.7188], ["P", "2i", 0.4404, 0.2375, 0.6645], ["O", "2i", 0.0471, 0.2532, 0.7909], ["O", "2i", 0.1046, 0.5811, 0.3929], ["O", "2i", 0.2141, 0.5729, 0.8537], ["O", "2i", 0.3451, 0.0471, 0.646], ["O", "2i", 0.4334, 0.781, 0.4494], ["O", "2i", 0.4574, 0.6406, 0.15], ["N", "2i", 0.1797, 0.9919, 0.1685], ["S", "2i", 0.2799, 0.3026, 0.1991]], "relaxed_in": "r²SCAN+rVV10", "before_relaxation": {"source": "a measured one from the Crystallography Open Database", "space_group": "P-1", "cell": {"a": 7.208, "b": 8.465, "c": 8.911, "alpha": 109.7, "beta": 106.73, "gamma": 97.66}, "sites": [["C", "2i", 0.0833, 0.1914, 0.3974], ["C", "2i", 0.1769, 0.1509, 0.2637], ["C", "2i", 0.2305, 0.3193, 0.5772], ["C", "2i", 0.2611, 0.9787, 0.0497], ["C", "2i", 0.327, 0.1328, 0.0479], ["H", "2i", 0.0278, 0.0819, 0.4045], ["H", "2i", 0.0296, 0.7582, 0.6382], ["H", "2i", 0.109, 0.901, 0.186], ["H", "2i", 0.201, 0.646, 0.401], ["H", "2i", 0.2709, 0.8723, 0.9745], ["H", "2i", 0.288, 0.4263, 0.5645], ["H", "2i", 0.295, 0.576, 0.949], ["H", "2i", 0.377, 0.975, 0.577], ["H", "2i", 0.3906, 0.1502, 0.973], ["P", "2i", 0.0939, 0.3845, 0.7222], ["P", "2i", 0.4417, 0.2385, 0.6638], ["O", "2i", 0.0513, 0.2527, 0.7909], ["O", "2i", 0.0974, 0.5809, 0.3852], ["O", "2i", 0.2177, 0.5686, 0.8567], ["O", "2i", 0.3454, 0.0508, 0.6439], ["O", "2i", 0.4321, 0.7789, 0.449], ["O", "2i", 0.4567, 0.6433, 0.1528], ["N", "2i", 0.1774, 0.9909, 0.1727], ["S", "2i", 0.2812, 0.2959, 0.1995]]}}, "notes_on_the_results": {"notes": ["DFT reaches this structure both by itself and after a learned potential has taken the relaxation's first steps. No distortion of lower symmetry was looked for, except any that an order of spins or orbitals brings, so the crystal may be unstable against one.", "The strongest bonds, judged by their lengths, form separate C₅H₉P₂O₆NS groups, and the shortest contact between those is H–O at 1.48 Å. Between atoms other than H it is O–O at 2.50 Å.", "The formation energy is relative to graphite, H₂ molecules, black P (measured enthalpies usually start from red P or else from white P, which lies higher), O₂ molecules, N₂ molecules and orthorhombic S₈.", "The relaxed crystal is itself among the listed phases, and the Materials Project or the COD lists a sample in its space group.", "No moments survive from a start with parallel spins.", "The band gap is indirect, from the zone-boundary point k = (0.5, 0, 0) to a point near k = (−0.1, 0.38, 0.19). The least direct gap lies at the zone-boundary point k = (0.5, 0, 0). Here k is in the reciprocal axes of the conventional cell."]}, "run_times": {"relaxation_and_ground_state": ["The learned potential PET-MAD, first guess at the structure, which DFT may not use (48 atoms): 32 s on 4 vCPUs (Intel Xeon).", "r²SCAN+rVV10 single point, 2 runs (48 atoms, 36 k-points, spin-polarised): 15 to 19 s each on 16 vCPUs.", "r²SCAN+rVV10 relaxation, 4 runs (48 atoms): from 13 s (18 k-points, 7 steps) to 33 s (36 k-points, 14 steps) on 16 vCPUs, summing to 96 s.", "r²SCAN+rVV10 single point with band energies, 2 runs (48 atoms, 36 k-points): 31 s (bands at 22 k-points) and 55 s (bands at 69 k-points) on 16 vCPUs (Intel Xeon).", "Together these used 60 vCPU-minutes."]}}